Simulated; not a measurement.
{"fragment": "Al(N(CH3)2)", "formula": "AlC2H6N", "face": "W(110)", "about": "Part of a network of reactions for the thermal atomic layer deposition of W on itself. The slab was cut from the crystal at rev-vdW-DF2's lattice (a = 3.172 Å), and is 6.7 Å thick, with its lowest 50% of atoms held. In rev-vdW-DF2's tests of this slab with Cl, CO and an adatom, a finer k-mesh than the energies' moved an energy of adsorption by up to 0.04 eV (2.1%), a wider cell (where the site was the same) by 0.010 eV (0.5%), and more held layers by 0.02 eV (0.8%), where the percentages are of those energies' mean size.", "method": "Plane-wave PAW DFT. rev-vdW-DF2 made the structures and vibrations, from starts that learned potentials proposed, and r²SCAN+rVV10, optB88-vdW and RPBE are single points on those structures. optB88-vdW is close kin to rev-vdW-DF2, so their agreement shows little, and RPBE has no dispersion, so it binds large fragments too weakly. A star marks what is adsorbed. Each fragment is alone in its cell on a clean face, where a film that grows is crowded and rough. Energies are electronic, with no zero-point energy unless they say so. The slab is W64, with its lowest 32 atoms held, in a cell of 1.14 nm² by 25 Å, with a dipole correction. Its k-mesh is 3×3 for structures and 3×3 for energies, which are extrapolated from a Gaussian smearing of 0.2 eV. Each energy had a search for lower electronic states. rev-vdW-DF2's also tested for a magnet, and the other methods have spin only where it found one. Free molecules and solids were relaxed in rev-vdW-DF2 too, in cells and meshes of their own, and each method has one cutoff for them and the slab. Atoms count as bonded within 1.22 times the sum of their covalent radii plus 0.1 Å, and hollows of different stacking aren't told apart. Wavenumbers are with the slab held still, so by the reduced mass the stretch of a bond to one of its atoms is too low, by up to about half where that atom is much the lighter.", "search": "The learned potential PET-MAD relaxed 112 starts, which were made by docking it at random sites. It then tried 64 changes to the lowest. Another learned potential relaxed 144 more starts. DFT relaxed 5 of the proposed structures.", "known_errors": ["Against 9 binding energies of H, O and small molecules on Ru, Rh and Ir, derived from measurements, the mean absolute error was 0.33 eV (29% of the mean size) in rev-vdW-DF2, 0.49 (43%) in r²SCAN+rVV10, 0.33 (29%) in optB88-vdW and 0.29 (25%) in RPBE. In rev-vdW-DF2, all of them were too strong. RPBE's error is mostly that of NH₃ and two alkanes, which it binds too weakly or not at all. In rev-vdW-DF2, 7 differences between them of over 0.2 eV (0.61 on average) were 25% off, and 100% had the right sign. So rev-vdW-DF2 missed our pass mark (0.2 eV and 25%, with differences under 50% off and 85% right in sign). Trends between faces are barely tested. No measured case had a halogen, a precursor or a large ligand, or was on Mo or a compound.", "In all 26 whole reactions that were checked against tabulated enthalpies (of metal halides, carbonyls and RuO₄), all four methods put the way from the gaseous precursor to the film too far uphill, by a mean 1.6 to 1.9 eV a molecule (47% to 57% of the mean size). Their spread doesn't show this error, and how it's shared among the steps is unknown.", "A random 75 early fragments were searched again, about three times as hard and from another seed. In rev-vdW-DF2 that found a state over 0.1 eV lower (3% of a mean formation energy) in 6 of them, by at most 0.8 eV. The larger ones among them had had about 50 to 65 starts on PET-MAD, where later ones have 112."], "formation_energy_eV": {"reaction": "Al(solid) + 2 CH4(g) + NH3(g) → Al(N(CH3)2)* + 2.5 H2(g)", "rev-vdW-DF2": 0.01, "r²SCAN+rVV10": 0.09, "optB88-vdW": -0.1, "RPBE": 1.34, "range": "1.44 eV, 374% of their mean size (0.19 eV without RPBE)", "signs": "differ"}, "in_rev-vdW-DF2": {"bonded": "Al to 4 W; N to 1 W", "bonds_to_the_slab_Å": {"Al1–W(s)": [2.52, 2.71, 3.04, 3.06], "N6–W(s)": [2.35]}, "own_bonds_Å": {"Al1–N6": 1.9, "C2–N6": 1.48, "N6–C7": 1.48}, "bader_charge_e": 0.28, "bader_charges_e": {"Al1": 1.03, "C2": 0.28, "N6": -1.35, "C7": 0.28}, "work_function_eV": {"clean": 5.02, "with_it": 4.22}, "d_band_centre_of_the_bonded_atoms_when_clean_eV": 0.0, "largest_move_of_a_slab_atom_Å": 0.12, "wavenumbers_cm-1": "43 81 115 168 172 225 243 259 275 342 426 561 908 1007 1062 1103 1112 1202 1371 1398 1414 1428 1429 1446 2857 2862 2921 2923 2981 2986", "poses_and_their_eV_above_it_on_the_structures_mesh": [["Al to 4 W; N to 1 W", 0.0], ["Al to 4 W; N to 1 W", 0.04], ["Al to 4 W", 0.17]], "structure_Å": "Al1 0.00 0.00 2.09; C2 -2.41 -1.30 3.08; H3 -2.86 -0.36 2.73; H4 -2.31 -1.26 4.18; H5 -3.09 -2.13 2.83; N6 -1.09 -1.51 2.46; C7 -0.47 -2.70 3.09; H8 -0.45 -2.59 4.19; H9 0.56 -2.83 2.73; H10 -1.04 -3.61 2.84; W(s) -1.07 -1.49 0.10; W(s) -1.93 1.15 0.02; W(s) 1.71 -1.43 0.02; W(s) 0.81 1.17 0.02"}, "run_times": ["a search for a fragment's poses with the learned potential PET-MAD (74 atoms): 248 s on 16 vCPUs (Intel Xeon).", "relaxations with a learned potential, and not DFT (74 atoms): 18 s on one shared H100.", "rev-vdW-DF2 relaxation of a slab, 6 runs (64 to 74 atoms): 78 to 1,070 s each on 16 vCPUs (AMD EPYC, Intel Xeon).", "rev-vdW-DF2 single point on a slab, with a search for lower electronic states, 3 runs (64 to 74 atoms): 122 to 518 s each on 16 vCPUs (AMD EPYC, Intel Xeon).", "r²SCAN+rVV10 single point on a slab, with a search for lower electronic states, 2 runs (64 to 74 atoms): 151 to 203 s each on 16 vCPUs (AMD EPYC).", "optB88-vdW single point on a slab, with a search for lower electronic states, 2 runs (64 to 74 atoms): 45 to 66 s each on 16 vCPUs (AMD EPYC).", "RPBE single point on a slab, with a search for lower electronic states, 2 runs (64 to 74 atoms): 29 to 45 s each on 16 vCPUs (AMD EPYC).", "rev-vdW-DF2 force constants of an adsorbate by finite differences in the DFT code, 2 runs (74 atoms): 777 to 898 s each on 16 vCPUs (AMD EPYC, Intel Xeon)."]}